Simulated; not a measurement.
{"formula": "YPu4O10", "space_group": "I4/m", "property": "magnetic ground state among collinear orders", "method": {"name": "r²SCAN+U (U = 1 eV on Pu)", "program": "dft", "known_error": "Our tests don't give its error for the magnetic order of a compound of Np or Pu, and it can choose the wrong order, or give one to a crystal that really has none."}, "notes": ["The moments are spins alone, and a site's is that within a sphere whose radius is about 0.4 of its atom's shortest bond.", "A label such as O1 counts that element's sites, in the structure's order.", "The values with spin–orbit coupling rest on a further run, with no atom moved and the spins started along c. All the others leave it out. A small change in an actinide's spin doesn't show that the coupling matters little.", "The polarisation is averaged over about 0.1 eV.", "The moments on plutonium are the spins alone, without the orbital moment, which opposes the spin and is usually as large or larger. The real moments on plutonium, and their order, may be quite different, or they may vanish."], "caution": "Some of these results are doubtful; see the notes after them.", "values": {"magnetic_order": "ferromagnetic", "kind_of_order_is_decided_in_this_method": true, "net_moment_μB_per_formula_unit": 15.0, "magnetisation_T": 0.9, "site_moments_μB": {"Pu": 3.53, "O1": -0.06, "O2": -0.08}, "spin_polarisation_at_fermi_level_percent": 100, "whole_band_gap_of_the_insulating_spin_eV": 3.44, "with_spin_orbit": {"sizes_of_spin_moments_μB": {"Pu": 3.36}, "net_spin_moment_μB_per_formula_unit": 14.41}, "without_it_on_the_same_k_points": {"sizes_of_spin_moments_μB": {"Pu": 3.53}, "net_spin_moment_μB_per_formula_unit": 15.0}, "list_of_orders": [{"order": "parallel spins", "energy_meV_per_magnetic_atom": 0}, {"order": "spins opposed in 1/4 of the Pu–Pu pairs at 3.80 Å and half at 6.57 Å", "energy_meV_per_magnetic_atom": 20}, {"order": "spins opposed in 4/9 of the Pu–Pu pairs at 3.80 Å and 5/6 at 6.57 Å", "energy_meV_per_magnetic_atom": 29}, {"order": "spins opposed in 39% of the Pu–Pu pairs at 3.80 Å and half at 6.57 Å", "energy_meV_per_magnetic_atom": 31}]}, "structure": {"cell": {"a": 8.475, "c": 5.405}, "sites": [["Y", "2a", 0, 0, 0], ["Pu", "8h", 0.2002, 0.3988, 0], ["O", "4d", 0, 0.5, 0.25], ["O", "16i", 0.0997, 0.2042, 0.2527]], "relaxed_in": "r²SCAN+U (U = 1 eV on Pu)", "starting_structure": "a guess, made by putting other elements into another crystal's structure, and relaxing or resizing it with learned potentials"}, "ground_state": {"method": "r²SCAN+U", "program": "dft", "energy_above_hull_meV_per_atom": 9}, "notes_on_the_results": {"notes": ["By their coarse meshes of k-points, the list's energies can be several meV off.", "This is the lowest state found from ten collinear starts. The list's distances and energies, per Pu, are from rougher runs with fewer k-points, on the structure relaxed from parallel spins. With the two compared states relaxed and with the full k-points, the best other state of short period (spins opposed in 39% of the pairs at 3.80 Å and half at 6.57 Å) lies 24 meV per Pu higher. An order that turns over less often, as with two layers up and two down, or unevenly, as with one spin in four, lies closer to parallel spins, at +19.4 meV per Pu with the full k-points, but isn't counted as the best other state. The list leaves out further states, from +34 up.", "The electrons with a U may settle in several states, and this is the lowest that a search found in this cell.", "The ground state's Fermi level lies about 0.7 eV below a gap of about 0.3 eV, with 1 hole between them for every 15 atoms. It is a half-metal, with its gap in the minority spin.", "The crystal comes out as a metal with its U, which suits insulators: a U favours moments, and an order of charges or orbitals that would open a gap can be missed."]}}